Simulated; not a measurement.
{"formula": "Mg6PtCu2", "space_group": "Immm", "property": "orbital make-up of the electronic states", "method": {"name": "r²SCAN, with Löwdin's projections of the states", "program": "our DFT code", "known_error": "In our tests on 61 crystals, our DFT code and VASP agreed within 0.05 eV on a centre and 1 point on a share nine times in ten, but another choice of orbitals often changes a share by 10 to 60% of itself, and typically moves a centre by 0.1 eV, or by 0.3 for an early metal's d and 0.7 for a metal's p."}, "notes": ["Our DFT code projects the states on free atoms' orbitals, made orthogonal by Löwdin's method, and our own script averages over energy, so counts and shares are approximate.", "A shell's centre is the mean energy of the middle 80% of its filled states, over all its element's atoms, and its marks are the means around their 10% and 90% points. Its count includes its share of the bonds, so a formally empty shell has one too.", "Energies are from the Fermi level, and states are counted down to −12 eV. A shell may have gaps between its marks, so its centre is a mean and needn't be a level. Weight in a distant band can pull a mark far out, and the centre too.", "Densities of states are of both spins, and are converged to about 5%, except beside narrow peaks and in dips. Those at the Fermi level are averaged over about 0.1 eV, so beside a steep edge they take in its tail.", "These states are calculated without spin–orbit coupling, which would split Pt 5d."], "caution": "Some of these results are doubtful; see the notes after them.", "structure": {"cell": {"a": 8.186, "b": 8.561, "c": 9.092}, "sites": [["Mg", "8l", 0, 0.2853, 0.3326], ["Mg", "8m", 0.1901, 0, 0.2495], ["Mg", "8n", 0.1824, 0.2791, 0], ["Pt", "2a", 0, 0, 0], ["Pt", "2c", 0.5, 0.5, 0], ["Cu", "4e", 0.3451, 0, 0], ["Cu", "4j", 0.5, 0, 0.3678]], "relaxed_in": "r²SCAN", "starting_structure": "a calculated one from the Alexandria database"}, "values": {"filled_shells": {"Pt 5d": {"electrons_per_atom": 9.5, "centre_eV": -3.26, "lower_mark_eV": -4.2, "upper_mark_eV": -2.1}, "Cu 3d": {"electrons_per_atom": 9.9, "centre_eV": -3.37, "lower_mark_eV": -4.0, "upper_mark_eV": -2.7}}, "states_at_the_fermi_level_per_eV_per_atom": 0.36, "mean_states_per_eV_per_atom_in_ranges_from_the_fermi_level": {"−1.5 to 0 eV": 0.35, "−0.3 to 0 eV": 0.38, "0 to 0.3 eV": 0.33, "0 to 1.5 eV": 0.3}, "shares_at_the_fermi_level_percent": {"Pt 5d": 6, "Cu 3d": 4, "the rest": 91}, "states_at_the_fermi_level_per_eV_per_atom_of_its_element": {"Pt 5d": 0.19, "Cu 3d": 0.061}}, "ground_state": {"method": "r²SCAN", "program": "our DFT code", "energy_above_hull_meV_per_atom": 57, "magnetic_order": "none"}, "notes_on_the_results": {"notes": ["Within 1.5 eV of the Fermi level the density of states, per eV and atom and averaged over about 0.1 eV, is highest (0.39) at −0.10 eV. Within 1.5 eV of the Fermi level it is lowest (0.23) at +1.40 eV.", "The rest of the states lies in shells that aren't named, such as most elements' outer s, or in no orbital, as between the atoms. At the Fermi level it is so large that the named shells are a poor description. Most metals' empty p shells aren't projected on, so their neighbours' counts and shares take in part of that weight."]}, "run_times": {"this_property": ["Our DFT code, r²SCAN single point with density of states (18 atoms, 6×6×6 k-mesh, 11×11×11 k-mesh for the density of states): 42 s on 16 vCPUs (AMD EPYC)."]}}